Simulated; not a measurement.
{"formula": "MgGaAlTe4", "space_group": "I-4", "property": "band gap", "method": {"name": "HSE06, without phonons or spin–orbit coupling, but for the values that name the coupling", "program": "dft", "known_error": "In our tests on 150 semiconductors to which it gave 1 to 4 eV, HSE06 missed the measured gap by 0.3 eV on average, and was up to about 1 eV too narrow in ionic ones."}, "notes": ["The change that spin–orbit coupling makes to the gap is from HSE06 made self-consistent with it.", "In our tests on 16 gaps under 4 eV, HSE06 with the coupling was 0.2 eV narrower than measured on average, and it can be 1 eV narrower in an ionic crystal.", "Coordinates of k are in the reciprocal axes of the conventional cell."], "structure": {"cell": {"a": 6.186, "c": 11.712}, "sites": [["Mg", "2a", 0, 0, 0], ["Ga", "2b", 0, 0, 0.5], ["Al", "2c", 0, 0.5, 0.25], ["Te", "8g", 0.2284, 0.2477, 0.637]], "relaxed_in": "r²SCAN+rVV10", "starting_structure": "a calculated one, made by putting other elements into a structure from the Materials Project or the Crystallography Open Database and relaxing it with the learned potential PET-OMat"}, "values": {"band_gap_eV": 2.16, "gap_type": "indirect", "valence_top_at": "Γ", "conduction_bottom_at": "zone-boundary point k = (0, 0, 1)", "least_direct_gap_eV": 2.55, "least_direct_gap_at": "Γ", "band_gap_with_spin_orbit_eV": 1.87, "least_direct_gap_with_spin_orbit_eV": 2.25}, "ground_state": {"method": "r²SCAN+rVV10", "program": "dft", "energy_above_hull_meV_per_atom": 0, "band_gap_eV": 1.72, "band_gap_with_spin_orbit_eV": 1.46, "magnetic_order": "none"}, "run_times": {"this_property": ["HSE06 single point with band energies (7 atoms, 4×4×4 k-mesh, bands at 1 k-point): 19 s on 16 vCPUs (AMD EPYC).", "HSE06 single point (7 atoms, 16 k-points): 5 s on 16 vCPUs (AMD EPYC).", "HSE06+SOC single point (7 atoms, 16 k-points): 43 s on 16 vCPUs (Intel Xeon).", "Together these used 18 vCPU-minutes."]}}